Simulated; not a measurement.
{"formula": "Tl2FeF5", "space_group": "P4/mmm", "property": "phonon spectrum", "method": {"name": "harmonic phonons by finite displacements in r²SCAN+U", "program": "Our DFT code for the forces and phonopy 4.13 for the interpolation, with our own scripts for the force constants and sums", "known_error": "In our tests of r²SCAN, 11 of 136 crystals with a measured structure had an imaginary mode, and in 7 crystals whose lowest mode was at 20i to 73i cm⁻¹, VASP's lay within 9 cm⁻¹ of it."}, "notes": ["The force constants are from frozen waves at 7 distinct wavevectors, on a superlattice that is at least 14 Å across.", "The LO–TO splitting is from Born charges and ε∞ found by perturbation theory in our DFT code with PBEsol+U, on the crystal as relaxed in PBEsol+U, with a U of 3.5 eV on Fe, so the longitudinal modes and the highest frequency are less sure than the rest.", "The optical frequencies at Γ are without the shift of the longitudinal modes.", "The zone's boundary is listed only where a wave doubles the cell.", "The dispersion's lines are in the reciprocal axes of the conventional cell, and run from Γ up to the wave that doubles the primitive cell. A point with * is interpolated, which is least sure for the lowest branches, and can make a real mode imaginary. At ζ = 0 the longitudinal modes have their shift for that direction.", "A negative frequency is an imaginary one.", "The vibrations are calculated without spin–orbit coupling, which can shift them with such heavy atoms.", "The remaining notes are on the crystal's structure and ground state.", "In our tests on five chlorides and bromides, the gap in r²SCAN with a U was up to 1.5 eV too narrow. We have tested no fluoride, whose gap may be several eV too narrow.", "r²SCAN+U can choose the wrong magnetic order, or give one to a crystal that really has none."], "caution": "Some of these results are doubtful; see the notes after them.", "values": {"has_imaginary_modes": true, "most_imaginary_frequency_cm-1": -46, "most_imaginary_at": "Z", "highest_frequency_cm-1": 565, "optical_frequencies_at_gamma_cm-1": [4, 8, 36, 36, 66, 66, 76, 123, 160, 160, 162, 162, 194, 238, 238, 282, 371, 480, 480, 490, 491], "highest_longitudinal_frequency_at_gamma_cm-1": 531, "frequencies_at_zone_boundary_cm-1": {"Z": [-46, -46, 19, 19, 45, 50, 50, 64, 71, 99, 99, 140, 206, 218, 227, 227, 229, 229, 366, 369, 412, 485, 485, 562], "A": [-3, 31, 42, 44, 46, 46, 62, 62, 85, 85, 94, 103, 138, 214, 214, 245, 262, 262, 340, 390, 406, 479, 479, 563], "X": [5, 8, 21, 30, 30, 45, 62, 68, 74, 97, 128, 149, 158, 164, 170, 198, 238, 275, 283, 375, 478, 489, 490, 528], "M": [8, 8, 11, 42, 44, 44, 62, 81, 92, 92, 133, 144, 144, 173, 173, 203, 226, 282, 282, 383, 487, 491, 513, 513], "R": [10, 18, 20, 43, 44, 47, 52, 59, 80, 89, 96, 123, 175, 216, 225, 233, 233, 257, 351, 377, 408, 476, 491, 563]}, "dispersion_cm-1": {"(ζ, 0, 0)": {"ζ = 0": [0, 0, 0, 4, 8, 36, 37, 66, 76, 118, 123, 160, 162, 162, 167, 194, 238, 270, 282, 371, 480, 490, 491, 524], "ζ = 1/8*": [3, 6, 8, 17, 17, 36, 40, 66, 75, 116, 124, 160, 161, 161, 168, 195, 238, 270, 282, 372, 480, 490, 490, 525], "ζ = 1/4*": [4, 8, 13, 26, 31, 34, 51, 65, 72, 111, 126, 155, 160, 162, 168, 196, 238, 272, 283, 373, 479, 490, 490, 526], "ζ = 3/8*": [5, 8, 18, 29, 32, 42, 63, 66, 69, 103, 128, 151, 158, 164, 169, 198, 238, 274, 283, 374, 478, 489, 490, 528], "ζ = 1/2": [5, 8, 21, 30, 30, 45, 62, 68, 74, 97, 128, 149, 158, 164, 170, 198, 238, 275, 283, 375, 478, 489, 490, 528]}, "(ζ, ζ, 0)": {"ζ = 0": [0, 0, 0, 4, 8, 36, 37, 66, 76, 118, 123, 160, 162, 162, 167, 194, 238, 270, 282, 371, 480, 490, 491, 524], "ζ = 1/8*": [3, 8, 15, 20, 23, 38, 40, 67, 74, 114, 125, 158, 160, 162, 168, 195, 236, 272, 282, 374, 484, 490, 490, 521], "ζ = 1/4*": [6, 8, 19, 35, 41, 42, 53, 59, 80, 107, 128, 151, 156, 167, 170, 199, 232, 278, 282, 378, 488, 491, 494, 515], "ζ = 3/8*": [7, 8, 14, 42, 43, 48, 57, 70, 89, 99, 132, 146, 149, 171, 172, 202, 228, 281, 282, 382, 487, 491, 507, 513], "ζ = 1/2": [8, 8, 11, 42, 44, 44, 62, 81, 92, 92, 133, 144, 144, 173, 173, 203, 226, 282, 282, 383, 487, 491, 513, 513]}, "(0, 0, ζ)": {"ζ = 0": [0, 0, 0, 8, 36, 36, 66, 66, 76, 93, 123, 160, 160, 162, 162, 238, 238, 276, 282, 371, 480, 480, 491, 531], "ζ = 1/8*": [12, 12, 18, 36, 37, 37, 66, 66, 76, 123, 126, 137, 137, 181, 181, 238, 238, 272, 283, 371, 472, 481, 481, 547], "ζ = 1/4*": [17, 17, 32, 36, 36, 55, 63, 63, 73, 111, 111, 133, 170, 201, 201, 236, 236, 249, 307, 370, 445, 483, 483, 562], "ζ = 3/8*": [-22, -22, 21, 21, 42, 52, 52, 67, 67, 100, 100, 139, 198, 217, 217, 227, 233, 233, 344, 369, 423, 484, 484, 564], "ζ = 1/2": [-46, -46, 19, 19, 45, 50, 50, 64, 71, 99, 99, 140, 206, 218, 227, 227, 229, 229, 366, 369, 412, 485, 485, 562]}}, "density_of_states": {"bin_width_cm-1": 40, "percent_of_modes": [18, 18, 8, 9, 6, 10, 7, 2, 1, 4, 2, 2, 8, 2, 2], "percent_imaginary": 0.7}, "mean_frequency_cm-1": null, "zero_point_energy_meV_per_atom": null, "vibrational_entropy_J_per_K_mol_atoms": null, "isochoric_heat_capacity_J_per_K_mol_atoms": null}, "structure": {"cell": {"a": 6.21, "c": 3.944}, "sites": [["Tl", "2e", 0, 0.5, 0.5], ["Fe", "1a", 0, 0, 0], ["F", "1b", 0, 0, 0.5], ["F", "4j", 0.2184, 0.2184, 0]], "relaxed_in": "r²SCAN+U (U = 2.5 eV on Fe)", "starting_structure": "a calculated one from the Alexandria database"}, "ground_state": {"method": "r²SCAN+U", "program": "our DFT code", "energy_above_hull_meV_per_atom": 17, "magnetic_order": "antiferromagnetic"}, "notes_on_the_results": {"notes": ["There are imaginary modes at 2 of the 7 wavevectors that were calculated. The lowest calculated mode is 46i cm⁻¹ at Z. It has 93% of its kinetic energy on F. F moves furthest. So the crystal would distort at 0 K, unless zero-point motion prevents it. Heat can make such a structure stable, which harmonic phonons can't show.", "The sums over the modes don't count as values, since they need every mode to be real. With every imaginary mode, which is 0.7% of all, taken as a real one of the same size, the sums over the zone give a mean frequency of 194 cm⁻¹, a zero-point energy of 36.1 meV per atom, and at 298 K an entropy of 39.8 and a heat capacity of 22.4 J/(K·mol of atoms). The lowest gap in the spectrum runs from 390 to 406 cm⁻¹.", "The forces are those of its calculated antiferromagnetic order at 0 K.", "The remaining notes are on the crystal's structure and ground state.", "Another structure of this formula, one built by analogy with a form of Li₂FeF₅, in space group C2/c, lies 14 meV per atom below the crystal."]}, "run_times": {"this_property": ["Our DFT code, r²SCAN+U single point (16 atoms, 4×4×4 k-mesh, spin-polarised): 23 s on 4 vCPUs (Intel Xeon).", "Our DFT code, r²SCAN+U single point, 35 runs (spin-polarised): from 7 s (16 atoms, 4×4×4 k-mesh) to 63 s (32 atoms, 32 k-points) on 16 vCPUs, summing to 13 min.", "Our DFT code, PBEsol+U single point (16 atoms, 3×3×3 k-mesh, spin-polarised): 5 s on 4 vCPUs (Intel Xeon).", "Our DFT code, PBEsol+U relaxation (16 atoms, 3×3×3 k-mesh, spin-polarised, 6 steps): 10 s on 4 vCPUs (Intel Xeon).", "Our DFT code, PBEsol+U relaxation (16 atoms, 5×5×5 k-mesh, spin-polarised, 2 steps): 9 s on 16 vCPUs (Intel Xeon).", "Our DFT code, PBEsol+U single point with band energies, 2 runs (16 atoms, 5×5×5 k-mesh, spin-polarised): 9 s (bands at 38 k-points) and 9 s (bands at 25 k-points) on 16 vCPUs.", "Our DFT code, PBEsol+U DFPT permittivity and Born charges with their ground state (16 atoms, 45 k-points, further k-points of its own for the field's response, spin-polarised): 13 s on 16 vCPUs (AMD EPYC).", "phonopy, phonon spectrum and thermal properties from given force constants (8 atoms): 2 s on 4 vCPUs (Intel Xeon).", "phonopy, phonon density of states from given force constants (8 atoms): 1 s on 4 vCPUs (Intel Xeon).", "phonopy, phonon dispersion from given force constants (8 atoms): 2 s on 4 vCPUs (Intel Xeon).", "Together these used 3.6 vCPU-hours."]}}